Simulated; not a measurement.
{"formula": "Pd4AuSe8", "space_group": "F-43m", "property": "relaxed structure and formation energy", "method": {"name": "r²SCAN", "program": "dft", "known_error": "On compounds other than oxides and halides in our tests, it missed measured formation enthalpies by 0.06 eV per atom and volumes by 1.6% on average. Its competing phases and elements may have used any of our builds. Put on one zero, their energies agreed within 0.13 meV per atom in nine of ten, but about one magnetic run in fifty ended in another state."}, "notes": ["A learned potential took the relaxation's first steps, and DFT finished it. No distortion of lower symmetry was looked for, except any that an order of spins or orbitals brings, so the crystal may be unstable against one.", "The values with spin–orbit coupling rest on a further run, with no atom moved. All the others leave it out.", "The hull is built from a list of measured and predicted phases of these elements, in the same method. Most of those were relaxed by a learned potential and then loosely by DFT, which in a few left the potential's cell as it was.", "In our tests the cohesive energies of 22 transition metals missed by 0.4 eV per atom on average, and a compound carries its elements' errors in proportion.", "The states at the Fermi level are averaged over about 0.1 eV.", "A label such as Se1 counts that element's sites, in the structure's order.", "The formation energy is relative to fcc Pd (ferromagnetic in r²SCAN, unlike the real metal; the moments lower that metal by about 10 meV per Pd atom), fcc Au and trigonal Se.", "Our list of phases has no other structure of this formula, so none was compared."], "structure": {"cell": {"a": 10.588}, "sites": [["Au", "4a", 0, 0, 0], ["Pd", "16e", 0.3779, 0.3779, 0.3779], ["Se", "16e", 0.1387, 0.1387, 0.1387], ["Se", "16e", 0.6145, 0.6145, 0.6145]], "relaxed_in": "r²SCAN", "before_relaxation": {"source": "a guess, made by putting other elements into a known structure and scaling its cell", "space_group": "F-43m", "cell": {"a": 10.723}, "sites": [["Au", "4a", 0, 0, 0], ["Pd", "16e", 0.3773, 0.3773, 0.3773], ["Se", "16e", 0.1403, 0.1403, 0.1403], ["Se", "16e", 0.6123, 0.6123, 0.6123]]}}, "values": {"formation_energy_eV_per_atom": -0.256, "energy_above_hull_meV_per_atom": 49, "cohesive_energy_eV_per_atom": 3.34, "band_gap_eV": 0.0, "states_at_fermi_level_per_eV_per_atom": 0.45, "unenhanced_sommerfeld_coefficient_mJ_per_K2_per_mol_of_atoms": 1.07, "density_g_per_cm3": 7.02, "volume_Å3_per_atom": 22.82, "magnetic_order": "none", "formation_energy_with_spin_orbit_eV_per_atom": -0.255, "band_gap_with_spin_orbit_eV": 0.0, "states_at_fermi_level_with_spin_orbit_per_eV_per_atom": 0.46, "dimensions_of_bonding": 3, "is_polar": false, "nearest_neighbours_Å": {"Pd–Se": 2.51, "Au–Se": 2.54}, "neighbours": {"Au": "4 Se at 2.54 Å [AuSe₄ tetrahedron]", "Pd": "6 Se (3 at 2.51 and 3 at 2.54 Å) [PdSe₆ octahedron, angles 82 to 96°]", "Se1": "1 Au at 2.54 Å and 3 Pd at 2.54 Å", "Se2": "3 Pd at 2.51 Å"}, "shortest_distances_of_other_pairs_Å": {"Pd–Pd": 3.66}, "lowest_mixture_of_other_formulas": [{"formula": "PdSe2", "space_group": "Pbca", "share_of_atoms": 0.692, "formation_energy_eV_per_atom": -0.325, "structure_is_from": "the Materials Project"}, {"formula": "AuSe", "space_group": "C2/m", "share_of_atoms": 0.154, "formation_energy_eV_per_atom": -0.132, "structure_is_from": "the Materials Project"}, {"formula": "PdSe", "space_group": "P4_2/m", "share_of_atoms": 0.154, "formation_energy_eV_per_atom": -0.389, "structure_is_from": "the Materials Project"}], "energy_above_that_mixture_meV_per_atom": 49}, "notes_on_the_results": {"notes": ["Through its 4 Se, Au shares corners with 12 Pd. Through its 6 Se, Pd shares edges with 6 Pd, and corners with 3 Au.", "No lower state came from starting with parallel spins."]}, "run_times": {"relaxation_and_ground_state": ["The learned potential PET-MAD, first guess at the structure, which DFT may not use (13 atoms): 18 s on 4 vCPUs (AMD EPYC).", "r²SCAN single point, 5 runs (13 atoms): from 10 s (5×5×5 k-mesh, light settings) to 18 s (7×7×7 k-mesh) on 4 vCPUs (Intel Xeon), summing to 75 s.", "r²SCAN relaxation (13 atoms, 5×5×5 k-mesh, 5 steps): 25 s on 4 vCPUs (AMD EPYC).", "r²SCAN single point with band energies (13 atoms, 6×6×6 k-mesh, bands at 47 k-points): 10 s on 16 vCPUs (AMD EPYC).", "r²SCAN single point with density of states (13 atoms, 4×4×4 k-mesh, 8×8×8 k-mesh for the density of states): 20 s on 4 vCPUs (Intel Xeon).", "r²SCAN+SOC single point with density of states (13 atoms, 4×4×4 k-mesh, 8×8×8 k-mesh for the density of states): 21 s on 16 vCPUs (AMD EPYC).", "Together these used 17 vCPU-minutes."]}}